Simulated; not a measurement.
{"formula": "BaB2O3(OH)2", "space_group": "P2/c", "property": "band gap under pressure", "method": {"name": "r²SCAN, from cells of slightly less and more volume with the shape and atoms relaxed, at 0 K", "program": "dft", "known_error": "In our tests of r²SCAN on nine mostly stiff crystals without moments, the gap's dE/d ln V was on average 1.0 eV from the measured one and its dE/dP 7 meV per GPa, though a soft crystal's error per GPa can be many times that."}, "notes": ["The remaining notes are on the crystal's structure and ground state.", "The gap in r²SCAN is typically 20 to 30% too narrow, by our tests."], "values": {"gap_slope_with_pressure_meV_per_GPa": 69.9, "gap_slope_with_log_volume_eV": -6.4, "least_direct_gap_slope_with_log_volume_eV": -6.4, "hydrostatic_bulk_modulus_GPa": 91.6}, "structure": {"cell": {"a": 6.975, "b": 7.158, "c": 11.878, "beta": 91.01}, "sites": [["Ba", "2e", 0, 0.1262, 0.25], ["Ba", "4g", 0.318, 0.2753, 0.553], ["H", "4g", 0.1179, 0.3822, 0.0915], ["H", "4g", 0.3615, 0.0548, 0.8802], ["H", "4g", 0.3544, 0.1143, 0.1058], ["B", "2e", 0, 0.6388, 0.25], ["B", "2f", 0.5, 0.1891, 0.25], ["B", "4g", 0.1758, 0.2627, 0.9338], ["B", "4g", 0.3367, 0.4982, 0.3019], ["O", "2f", 0.5, 0.5928, 0.25], ["O", "4g", 0.0352, 0.2337, 0.8456], ["O", "4g", 0.0737, 0.2807, 0.0431], ["O", "4g", 0.1661, 0.4822, 0.7273], ["O", "4g", 0.2922, 0.084, 0.948], ["O", "4g", 0.3013, 0.42, 0.9151], ["O", "4g", 0.3829, 0.0564, 0.178], ["O", "4g", 0.3784, 0.2985, 0.3222]], "relaxed_in": "r²SCAN", "starting_structure": "a measured one from the Crystallography Open Database"}, "ground_state": {"method": "r²SCAN", "program": "dft", "energy_above_hull_meV_per_atom": 0, "band_gap_eV": 5.55, "magnetic_order": "none"}, "notes_on_the_results": {"notes": ["With 2% less and more volume (steps of 0.02 in ln V), and the shape and atoms relaxed, the pressure changes by +1.94 and −1.73 GPa, which is a bulk modulus of 91.6 GPa. Each 1% of volume changes a by 0.25%, b by 0.43% and c by 0.32%, and the angles too.", "The r²SCAN gap changes by +129 meV when squeezed and by −127 meV when stretched, so dE/d ln V is −6.40 eV and dE/dP is 69.9 meV per GPa.", "The gap stays direct, so the least direct gap has nearly the same slope."]}, "run_times": {"this_property": ["r²SCAN relaxation in a fixed cell, 7 runs (60 atoms, 64 k-points): from 38 s (6 steps) to 93 s (5 steps) on 16 vCPUs, summing to 7.5 min.", "r²SCAN single point with band energies, 3 runs (60 atoms, 18 k-points, bands at 38 k-points): 11 to 32 s each on 16 vCPUs, summing to 60 s.", "Together these used 2.3 vCPU-hours."]}}